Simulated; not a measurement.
{"formula": "Cs2NaNbI6", "space_group": "Fm-3m", "property": "effective masses", "method": {"name": "r²SCAN+rVV10 without spin–orbit coupling or phonons, as the bare bands' conductivity masses, averaged over each edge's carriers at 300 K", "program": "Our DFT code and BoltzTraP2 26.3.1"}, "notes": ["The distance to the next band is the least at one k-point, among the states within 0.1 eV of the edge.", "The masses are averaged over magnetic domains.", "Spin–orbit coupling on its heavy atoms can change the masses markedly.", "The moments are held in their order, which a real crystal may have lost at 300 K. Another order, even of nearly the same energy, can halve or double a heavy mass.", "The remaining notes are on the crystal's structure and ground state.", "Without a U, the gap in r²SCAN+rVV10 of a compound with moments on an open d shell can be several times too narrow.", "r²SCAN+rVV10 can choose the wrong magnetic order, or give one to a crystal that really has none."], "caution": "Some of these results are doubtful; see the notes after them.", "values": {"electron_mass_mₑ": 6.2, "electron_density_of_states_mass_mₑ": 3.8, "effective_density_of_conduction_states_at_300_K_per_cm3": 1.9e+20, "distance_to_the_next_conduction_band_of_its_spin_eV": 0.74, "hole_mass_mₑ": 4.6, "hole_density_of_states_mass_mₑ": 3.9, "effective_density_of_valence_states_at_300_K_per_cm3": 1.9e+20, "distance_to_the_next_valence_band_of_its_spin_eV": 0.02}, "structure": {"cell": {"a": 11.831}, "sites": [["Cs", "8c", 0.25, 0.25, 0.25], ["Na", "4a", 0, 0, 0], ["Nb", "4b", 0.5, 0.5, 0.5], ["I", "24e", 0.2592, 0, 0]], "relaxed_in": "r²SCAN+rVV10", "starting_structure": "a calculated one from the Alexandria database"}, "ground_state": {"method": "r²SCAN+rVV10", "program": "our DFT code", "energy_above_hull_meV_per_atom": 42, "magnetic_order": "antiferromagnetic", "kind_of_order_is_decided_in_this_method": false}, "repeats": [{"of": "a calculation of effective masses", "report": ["Carrier masses, on the structure that our DFT code relaxed, by BoltzTraP2 on VASP's bands in r²SCAN+rVV10 without spin–orbit coupling, whose gap is 0.34 eV. They are averaged over the carriers in all of a band edge's valleys at 300 K, with one relaxation time, and over magnetic domains.", "Electrons: 1.51 mₑ in all directions. Their density-of-states mass, with all bands and valleys, is 2.17 mₑ. At the edge's own wavevector, the next band of its spin lies 0.79 eV higher. Among the states within 0.1 eV of the edge, that vertical distance is no smaller.", "Holes: 16.6 mₑ in all directions. Their density-of-states mass, with all bands and valleys, is 12.7 mₑ. At the edge's own wavevector, the next band of its spin lies 0.04 eV lower. Among the states within 0.1 eV of the edge, that vertical distance falls to zero.", "The magnetic cell is twice as large as the crystal's primitive cell. That folds the bands, so the next band can be the same one, brought from another wavevector.", "Each run chooses its own uniform k-mesh, which here has 72 points, so part of any difference from another run may be the mesh's."], "run_times": {"this_calculation": ["BoltzTraP2, band interpolation and Boltzmann transport (20 atoms, 6 bands, 421 irreducible k-points): 3 s on 4 vCPUs (AMD EPYC)."]}}], "notes_on_the_results": {"notes": ["The gap of these bands, 0.45 eV, is well under HSE06's, 1.42, so their edges may be other states than the real ones, or have other shapes.", "The magnetic cell is twice as large as the crystal's primitive cell. That folds the bands, so the next band can be the same one, brought from another wavevector.", "The remaining notes are on the crystal's structure and ground state.", "The magnetic order is undecided, since the lowest states are too close to rank with confidence.", "A distortion to a lower symmetry shifts atoms by up to 0.01 Å, which is averaged out in the structure that is given."], "on_the_method": {"known_error": "We have no test on magnets or on bands as narrow as its electrons' and holes', whose masses depend strongly on the functional, and whose real carriers often hop as small polarons."}}, "run_times": {"this_property": ["Our DFT code, r²SCAN+rVV10 single point with band energies, 5 runs (20 atoms, 60 k-points, spin-polarised): from 98 s (bands at 25 k-points) to 5.0 min (bands at 320 k-points) on 16 vCPUs (Intel Xeon), summing to 16 min.", "BoltzTraP2, band interpolation and Boltzmann transport (20 atoms, 6 bands, 245 irreducible k-points): 5 s on 4 vCPUs (Intel Xeon).", "Together these used 4.2 vCPU-hours."]}}